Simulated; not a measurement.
{"formula": "Ba3VO6", "space_group": "Cmc2_1", "property": "a calculation that gave no result", "of": {"calculation": "a fit to the energies of spin orders", "settings": {"transition": "Curie"}}, "method": {"name": "a fit to the energies of spin orders, for the crystal as relaxed in r²SCAN", "program": "The DFT code for the ground state"}, "notes": ["Those differ slightly, which adds to the error of any difference between the runs, and can by itself fail a check.", "The remaining notes are on the crystal's structure and ground state.", "Where the moments lie on non-metals, the gap in r²SCAN can be far narrower than a hybrid functional's.", "r²SCAN can choose the wrong magnetic order, or give one to a crystal that really has none."], "caution": "The crystal's structure or ground state is in some doubt; see the notes after the results.", "structure": {"cell": {"a": 10.477, "b": 13.16, "c": 5.738}, "sites": [["Ba", "4a", 0, 0.107, 0], ["Ba", "8b", 0.1944, 0.3898, 0.0291], ["V", "4a", 0, 0.3044, 0.5707], ["O", "4a", 0, 0.295, 0.2711], ["O", "4a", 0, 0.4274, 0.6685], ["O", "8b", 0.1314, 0.2468, 0.6913], ["O", "8b", 0.1617, 0.0075, 0.267]], "relaxed_in": "r²SCAN", "starting_structure": "a calculated one from the Alexandria database"}, "ground_state": {"method": "r²SCAN", "program": "dft", "energy_above_hull_meV_per_atom": 99, "magnetic_order": "ferromagnetic", "kind_of_order_is_decided_in_this_method": false}, "notes_on_the_results": {"notes": ["The calculation in r²SCAN gave no ordering temperature. The couplings were to be fitted to the energies of collinear orders. 15 runs were made, in cells of up to 40 atoms, of which 3 are left out, for moments that changed their sizes or directions. The k-meshes have 27 to 54 points. The order's distortion, which is averaged out of the structure, is left out of these runs too. It lowers the calculated order, so the model can understate that order's stability and its ordering temperature. That leaves too few to fix the couplings, so there are no values. Spins that turn over or change size with their order don't follow a Heisenberg model.", "The remaining notes are on the crystal's structure and ground state.", "The magnetic order is undecided, since the lowest states are too close to rank with confidence.", "A distortion to a lower symmetry strains the crystal by up to 0.4% and shifts atoms by up to 0.10 Å, which is averaged out in the structure that is given."]}, "run_times": {"this_calculation": ["r²SCAN single point, 3 runs (spin-polarised): from 48 s (20 atoms, 54 k-points) to 71 s (40 atoms, 45 k-points) on 16 vCPUs (AMD EPYC), summing to 3.1 min.", "r²SCAN single point, 14 runs (spin-polarised): from 12 s (20 atoms, 54 k-points) to 65 s (40 atoms, 30 k-points) on 16 vCPUs (AMD EPYC), summing to 8.5 min.", "r²SCAN single point (20 atoms, 54 k-points, spin-polarised): 34 s on 4 vCPUs (AMD EPYC).", "Together these used 3.1 vCPU-hours."]}}